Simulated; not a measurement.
{"formula": "Te", "space_group": "P3_121", "property": "refractive index and optical absorption", "method": {"name": "r²SCAN with spin–orbit coupling, by independent particles, with the shift that would give HSE06's gap without the coupling, and without excitons, local fields or phonons", "program": "dft"}, "notes": ["Optical spectrum by independent particles, in the DFT code with r²SCAN and spin–orbit coupling, on the structure that r²SCAN+rVV10 relaxed, without excitons, local fields or phonons. Each transition is smeared by 0.1 eV, which limits how well an onset is placed.", "The remaining notes are on the crystal's structure and ground state.", "The ground state's two gaps alone don't show whether spin–orbit coupling has inverted the bands.", "With spin–orbit coupling a gap in r²SCAN+rVV10 is usually too narrow, unless the bands are inverted, so it needn't be nearer the real one than the gap without."], "caution": "Some of these results are doubtful; see the notes after them.", "values": {"refractive_index_at_589_nm": null, "onset_of_direct_absorption_at_1_per_μm_eV": null}, "structure": {"cell": {"a": 4.466, "c": 5.949}, "sites": [["Te", "3a", 0.2649, 0, "1/3"]], "relaxed_in": "r²SCAN+rVV10", "starting_structure": "a measured one from the Crystallography Open Database"}, "measured": ["The measured band gap is 0.335 eV, at 10 K, by optical absorption, on a single crystal, taken here to be of the form with space group P3_121 (Rigaux and Drilhon, Journal of the Physical Society of Japan, 1966).", "The measured electronic permittivity is 23, in the basal plane (quoted by KnowledgeDoor's Elements Handbook).", "The measured refractive index is 6.246, for light of 10 μm polarised along c, at room temperature (quoted by Durvasula and Murarka, GACIAC HB-84-01, 1984).", "The measured refractive index is 4.796, for light of 10 μm polarised in the basal plane, at room temperature (quoted by Durvasula and Murarka, GACIAC HB-84-01, 1984).", "A measured gap includes the effects of vibrations and of spin–orbit coupling, which usually narrow it, and an optical one is lower again by the exciton's binding. Where the gap is indirect, a value that isn't said to be direct or indirect may be the lowest direct gap.", "An index that is measured with visible or near-infrared light lies above its long-wavelength limit, and the more so the nearer the light is to the gap."], "ground_state": {"method": "r²SCAN+rVV10", "program": "dft", "energy_above_hull_meV_per_atom": 0, "magnetic_order": "none"}, "notes_on_the_results": {"notes": ["Since the unshifted direct gap with the coupling is so narrow, none of the figures in these notes is given as a value.", "Every transition is moved up by 0.29 eV, which without the coupling would make the least direct gap 0.64 eV, as in HSE06. The coupling narrows r²SCAN's least direct gap by 0.20 eV, to 0.14 eV, which the shift makes 0.44 eV. It narrows r²SCAN's band gap by 0.18 eV, and the same change turns the 0.60 eV in HSE06 into 0.42 eV.", "Averaged over polarisations, absorption reaches 1 per μm (10⁴ cm⁻¹) at 0.45 eV, which is 0.02 eV above the band gap of 0.42 eV, and 10 per μm at 1.08 eV. At 589 nm (2.10 eV) it is 98 per μm.", "Some polarisation reaches 1 per μm at 0.44 eV, and at 0.68 eV all of them do, a spread of 0.24 eV. By axis, it is first reached at 0.44 eV across c and 0.68 eV along c.", "Up to 7 eV, the mean ε₂ has a peak of 55 at 2.2 eV.", "With the ions held, the mean permittivity is 30.06 in the static limit, for a long-wave index of 5.48 and a birefringence of 1.253. At 589 nm the mean refractive index is 6.20 (6.13 across c and 6.45 along c), with a birefringence of 0.327. That photon's energy lies above the direct gap, so the index there is the real part of a complex one, and can change fast with the wavelength. The mean index doesn't rise from 656 nm to 486, where it is 6.55 and 3.24, so it has no Abbe number.", "Sunlight (AM1.5G) offers 66.8 mA/cm² above the band gap of 0.42 eV, of which a film 500 nm thick on a mirror, with no reflection at its front, absorbs 63.2. With only the radiative loss of a perfect absorber with that gap, the film's efficiency would be 10.1%.", "Without the coupling, by the same functional and shift, absorption would reach 1 per μm at 0.64 eV, which is 0.04 eV above its band gap of 0.60 eV; the spread between polarisations would be 0.29 eV; at 589 nm the absorption would be 97 per μm and the index 6.91; the film's efficiency would be 18.2%.", "Local fields would lower the index and the absorption most for light polarised perpendicular to its chains. The shift exceeds the unshifted direct gap with the coupling, so the strength of the absorption near the edge is uncertain. The coupling could be strong enough here to have inverted the bands, which this crystal's symmetry wouldn't show. If it has, this isn't an ordinary insulator's spectrum. With the coupling the unshifted direct gap is under 0.15 eV. In this sum one k-point at so narrow a gap stands for its whole cell of the mesh, or is missed, so the absorption near the edge and the permittivity can be out several times over.", "The remaining notes are on the crystal's structure and ground state.", "Learned potentials relaxed some other structures of this formula and put them higher, and DFT didn't calculate them, so one may still be lower.", "In r²SCAN+rVV10, a gap as narrow as this crystal's is often half the real one, or less."], "on_the_method": {"known_error": "Our tests don't cover a spectrum that fails its checks."}}, "run_times": {"this_property": ["r²SCAN single point, 2 runs (3 atoms): 3 s (100 k-points) and 6 s (525 k-points) on 4 vCPUs.", "r²SCAN single point with band energies, 4 runs (3 atoms, 288 k-points): from 4 s (bands at 10 k-points) to 26 s (bands at 132 k-points) on 4 vCPUs, summing to 48 s.", "HSE06 single point with band energies (3 atoms, 144 k-points, bands at 3 k-points): 17 s on 16 vCPUs (AMD EPYC).", "r²SCAN+SOC single point with band energies (3 atoms, 144 k-points, with a search for the band edges): 56 s on 4 vCPUs (Intel Xeon).", "r²SCAN+SOC ground state and band symmetries (3 atoms, 6×6×6 k-mesh): 8 s on 16 vCPUs (AMD EPYC).", "r²SCAN+SOC single point with independent-particle optics (3 atoms, 288 k-points, 7,776-point k-mesh for the optics, 38 empty bands): 2.7 min on 16 vCPUs (AMD EPYC).", "r²SCAN single point with independent-particle optics (3 atoms, 288 k-points, 7,776-point k-mesh for the optics, 19 empty bands): 26 s on 16 vCPUs (AMD EPYC).", "r²SCAN single point with independent-particle optics (3 atoms, 384 k-points, 19 empty bands): 2.9 min on 4 vCPUs (AMD EPYC).", "Together these used 76 vCPU-minutes."]}}